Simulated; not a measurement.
{"formula": "Sr2TiO3F2", "space_group": "P4/nmm", "property": "Bader charges", "method": {"name": "r²SCAN, with Bader's analysis of the density", "program": "our DFT code", "known_error": "In our tests on over 100 crystals, our DFT code's and VASP's mean charges of an element differed by 0.01 e in the median, and by about 0.3 e at most, in perchlorates, where our DFT code's match a calculation with all the electrons."}, "notes": ["Sites are numbered by element in the order of the structure's list, and are given only where an element's atoms differ by 0.05 e or more.", "A Bader charge is not an oxidation state: in a salt it's usually smaller, and in an alloy it also counts how the atoms share the space.", "Our own script averages the atoms' charges, and gives any maximum of the density on a bond between two like atoms of a non-metal or metalloid to those atoms.", "The remaining notes are on the crystal's structure and ground state.", "The gap in r²SCAN is typically 20 to 30% too narrow, by our tests."], "values": {"mean_charges_e": {"Sr": 1.66, "Ti": 2.27, "O": -1.29, "F": -0.86}, "charges_of_unlike_sites_e": {"Sr1": 1.69, "Sr2": 1.64, "O1": -1.23, "O2": -1.32}, "mean_basin_volumes_Å3": {"Sr": 16.4, "Ti": 7.4, "O": 14.5, "F": 14.1}}, "structure": {"origin_choice": 2, "cell": {"a": 3.778, "c": 15.689}, "sites": [["Sr", "2c", 0.25, 0.25, 0.0967], ["Sr", "2c", 0.25, 0.25, 0.3966], ["Ti", "2c", 0.25, 0.25, 0.7371], ["O", "2c", 0.25, 0.25, 0.8483], ["O", "4f", 0.75, 0.25, 0.2948], ["F", "2a", 0.75, 0.25, 0], ["F", "2c", 0.25, 0.25, 0.5566]], "relaxed_in": "r²SCAN", "starting_structure": "a calculated one from the Materials Cloud three-dimensional crystals database, as copied in the data set Massive Atomic Diversity"}, "ground_state": {"method": "r²SCAN", "program": "our DFT code", "energy_above_hull_meV_per_atom": 75, "magnetic_order": "none"}, "run_times": {"this_property": ["Our DFT code, r²SCAN single point with Bader charges (16 atoms, 196 k-points): 15 s on 4 vCPUs (AMD EPYC)."]}}